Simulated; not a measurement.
{"subject": "Si with In on 0.463% of the Si sites (2.3×10²⁰ cm⁻³)", "series": ["Dopants on 0.463% of the Si sites of Si (2.3×10²⁰ cm⁻³)", "In in Si"], "host": {"name": "Si", "space_group": "Fd-3m", "conventional_vectors_ang": {"a": [5.444, 0.0, 0.0], "b": [0.0, 5.444, 0.0], "c": [0.0, 0.0, 5.444]}, "about": "Its lattice was relaxed beforehand in our DFT code, with r²SCAN.", "conduction_edge_at": "0.83 of the way from Γ to X", "valence_edge_at": "Γ"}, "cell": {"about": "One neutral dopant in a periodic cell with the undoped lattice, so the dopants form an ordered array, all of them substitutional, with no pairs, clusters or compensating defects. It doesn't show whether so much can be dissolved, or how much of it would be active in a real sample. In particular, one neutral dopant can't form a negative DX centre by taking another's electron.", "formula": "Si215In", "nearest_dopants_apart_ang": 16.3, "vectors_ang": [[16.333, 0.0, 0.0], [0.0, 16.333, 0.0], [0.0, 0.0, 16.333]]}, "structure": {"method": "r²SCAN in VASP 6.6.1 (our patched build), on a k-mesh of 3×3×3, through Γ, with our own optimiser. PBEsol first relaxed 6 starts with no symmetry in a cell of 64 atoms: the dopant on its site, with its neighbours moved out or in, with a bond broken in either of two ways, and shaken. r²SCAN then relaxed the lowest few there, each with the symmetry that it nearly had, and the best once more with no symmetry and a bond stretched. The lowest, and up to three others that might be lower at this concentration, were then relaxed in this cell. A form with less symmetry is taken only if it's lower by about 0.03 eV. In r²SCAN, a dopant whose valence differs from the replaced atom's began with a moment, and unless one is given lost it, or was lower without it. A hybrid's own relaxation, which wasn't run, might trap a carrier that this leaves free.", "site": "Si site, beside 4 Si", "point_group": "-43m", "keeps_the_site's_symmetry": true, "dopant's_move_ang": 0.0, "bonds_ang": ["Si 2.523", "Si 2.523", "Si 2.523", "Si 2.523"], "the_replaced_atom's_bonds_ang": ["Si 2.357", "Si 2.357", "Si 2.357", "Si 2.357"], "atoms_near_the_dopant_ang": ["In 0.000 0.000 0.000", "Si -1.457 -1.457 -1.457", "Si -1.457 1.457 1.457", "Si 1.457 -1.457 1.457", "Si 1.457 1.457 -1.457", "Si -0.012 2.751 2.751", "Si 0.013 2.751 -2.751", "Si 0.013 -2.751 2.751", "Si -0.012 -2.751 -2.751", "Si 2.751 -0.012 2.751", "Si 2.751 0.013 -2.751", "Si 2.751 2.751 -0.012", "Si 2.751 -2.751 0.013", "Si -2.751 0.013 2.751", "Si -2.751 -0.012 -2.751", "Si -2.751 2.751 0.012", "Si -2.751 -2.751 -0.012"]}, "lattice_strain": {"method": "r²SCAN in VASP 6.6.1 (our patched build): the doped cell's stress, less the undoped cell's and corrected for the plane waves' cutoff and the forces left on its atoms, over the host's stiffness. This is the strain that would free the cell, to first order, averaged over the dopant's orientations. It includes the free carriers' own effect. The bands below are at the undoped lattice, and the gap's further change is the undoped host's under this strain, in r²SCAN.", "known_error": "Against measured lattices, for 17 dopants in Si, Ge, diamond, GaAs, GaSb and two oxides, the median error in the strain over the dopants' density was 0.25 Å³, or 9%, with every sign right, which passed our check. In those oxides, Nb's in SrTiO₃ was 1% too large, and Sn's in In₂O₃ 37% too small. It has no layered host.", "mean_linear_strain_percent": 0.088, "linear_strain_over_the_dopants'_density_ang3": 3.85, "gap's_further_change_eV": 0.005}, "bands": {"method": "Each method is a self-consistent run in VASP 6.6.1 (our patched build) on the structure above, with a Gaussian smearing of 0.08 eV and no spin–orbit coupling. Our own script unfolds its orbitals by projecting them on the host's Bloch states. A doped cell's band edge is where most of the weight of the host's edge state has gone, so the dopant's own states may lie in the gap beyond it. Where the dopant splits degenerate states, an edge or valley is the mean of those that fold onto one k-point of the cell. Changes are from the same cell with no dopant, and an edge's own shift is against the mean potential at the cores of the host's atoms beyond the dopant's neighbours. A share on an atom is that of the weight within all the atoms' spheres. Carriers count as free where over half of their orbital (or 35%, if that gives a whole number of them) lies on the host's few states nearest the edge, or nearly all on its nearest dozen, and the edge itself holds some. Two filled orbitals that share one such state evenly count as one. The plane waves reach 330 eV, with the PAW files In_d_GW and Si_GW. The undoped host's Fermi surface for that many carriers comes from fine k-meshes of its primitive cell, in the same method, at 0 K, and gives the rigid bands' values. The unfolded band's shift and slope at 4 pairs of k-points then give the values with the dopant, and those with the same carriers in a uniform background in its place. Those points lie away from the array's Bragg planes, on HSE06's surface for the nearest of 0.5, 1, 2 or 3 carriers in the cell. An ordered array also slows an orbital just by mixing in the host's states that it folds nearby, as a random alloy wouldn't. So the slope is divided by that which the same mixture of up to 14 of the nearest would have in the rigid bands. The Fermi level and the edges keep the array's repulsion between those states, except among nearly level ones, whose mean is taken. The optical mass is ne²/ε₀ωp², with ωp unscreened, so a measured plasma edge lies lower by about √ε∞. It has no enhancement by phonons. None of these functionals has the carriers' dynamical screening, which narrows a real doped crystal's gap, and only the hybrid has part of their exchange. The array folds host states near the valence edge onto each other, and the dopant's self-consistent potential mixes them. The scattering potential is the root-mean-square matrix element between those that first become nearly level, about 0.12 eV from the edge and 0.39 Å⁻¹ apart, times the cell's volume. Where a second band is nearly level at the same wavevector, the mean includes the element with it too, which may be zero by symmetry. In the Born approximation the rate of scattering between them goes as its square. It isn't a mobility, and says nothing of scattering between other states. It's left out where the dopant mixes them strongly with further levels.", "known_error": "The masses missed our check against measured plasma energies: for 10 pairs of host and dopant, HSE06's median error was 32%, and the meta-GGAs' 19 to 34%. In HSE06, Mo in In₂O₃ got no mass, and counts as a miss. P in Ge was within 1%, Sn in In₂O₃ about 10% too light, C in GaAs 45% too heavy, and Nb in SrTiO₃ 65% too light. Two labs' masses for Al in ZnO themselves differ by a factor of 1.8. The rise of the absorption edge, or of the Fermi level over the valence edge, missed our check: for 10 donors in oxides and GaN, HSE06's was always above the measured one, by a median of 0.24 eV, or 82%, and the meta-GGAs' by 0.23 to 0.29 eV. It had the right order in 39 of the 41 pairs of one lab's samples that differ by over 0.05 eV. The gap's narrowing by carriers missed our check: for Si in β-Ga₂O₃ and Zn in GaAs, HSE06 gave only about 12% of that inferred from measurements, and the meta-GGAs about 5%. In our tests on F in ZnO and Al in Si, a cutoff of 620 eV with finer grids moved the meta-GGAs' change of gap, Fermi level and mass by at most 1%. For Al in 54 atoms of Si, a finer k-mesh moved HSE06's by 3%, 1% and under 1%. The array's shape matters. For 147 dopants in two shapes of cell, scaled to one concentration, r²SCAN's change of gap differed by a median of 0.012 eV (28% of it), and for one in ten by over 0.04 eV, or more than its own size. Between two shapes of cell, for 120 donors and acceptors in r²SCAN, the dopant's effect on the Fermi level differed by a median of 0.006 eV (2% of its depth), and for one in ten by over 0.04 eV (9%). Its effect on the mass differed by under 4% of the mass for nine in ten.", "r²SCAN, a meta-GGA": {"k_mesh": "3×3×3, through Γ", "spin": "It was run without spin.", "outcome": "Each dopant gives 1 free hole to the host's valence band, or 2.3×10²⁰ cm⁻³.", "undoped_gap_eV": 0.779, "gap_change_eV": -0.068, "conduction_edge": {"shift_eV": 0.016, "weight_kept_percent": 99, "on_the_dopant_percent": 0.5}, "valence_edge": {"shift_eV": 0.083, "weight_kept_percent": 85, "on_the_dopant_percent": 4.8, "split_between": [{"shift_eV": -0.32, "weight_percent": 13}, {"shift_eV": 0.083, "weight_percent": 85}]}, "free_holes": {"with_the_dopant": {"fermi_level_below_the_valence_edge_eV": 0.101, "fermi_level_below_the_conduction_edge_eV": 0.812, "optical_mass_in_electron_masses": 0.358, "unscreened_plasma_energy_eV": 0.94}, "undoped_in_a_uniform_background": {"gap_change_eV": 0.005, "fermi_level_below_the_valence_edge_eV": 0.118, "optical_mass_in_electron_masses": 0.323, "unscreened_plasma_energy_eV": 0.99}, "undoped_with_rigid_bands": {"fermi_level_below_the_valence_edge_eV": 0.118, "optical_mass_in_electron_masses": 0.323, "unscreened_plasma_energy_eV": 0.99, "states_at_the_fermi_level_per_eV_cm3": 3e+21}, "rigid_bands'_change_with_spin_orbit_coupling": {"fermi_level's_depth_eV": 0.015, "optical_mass_percent": 5}}, "band_at_the_fermi_surface": {"slope_over_the_undoped_band's": 0.9, "at_each_pair_of_k_points": [0.89, 0.91, 0.9, 0.9], "with_only_the_seven_nearest_put_down_to_the_array": 0.87, "with_the_array's_own_slowing": 0.83, "weight_kept_percent": 73, "on_the_dopant_percent": 6.3, "mostly_in_its_shell": "p", "on_the_replaced_atom_when_undoped_percent": 0.5}, "scattering_potential_for_holes_eV_ang3": 180.0}, "TASK, a meta-GGA made for band gaps": {"k_mesh": "3×3×3, through Γ", "spin": "It was run without spin.", "outcome": "Each dopant gives 1 free hole to the host's valence band, or 2.3×10²⁰ cm⁻³.", "undoped_gap_eV": 1.024, "gap_change_eV": -0.073, "conduction_edge": {"shift_eV": 0.016, "weight_kept_percent": 99, "on_the_dopant_percent": 0.4}, "valence_edge": {"shift_eV": 0.089, "weight_kept_percent": 87, "on_the_dopant_percent": 4.5, "split_between": [{"shift_eV": -0.376, "weight_percent": 12}, {"shift_eV": 0.089, "weight_percent": 87}]}, "free_holes": {"with_the_dopant": {"fermi_level_below_the_valence_edge_eV": 0.114, "fermi_level_below_the_conduction_edge_eV": 1.066, "optical_mass_in_electron_masses": 0.327, "unscreened_plasma_energy_eV": 0.984}, "undoped_in_a_uniform_background": {"gap_change_eV": 0.005, "fermi_level_below_the_valence_edge_eV": 0.133, "optical_mass_in_electron_masses": 0.296, "unscreened_plasma_energy_eV": 1.03}, "undoped_with_rigid_bands": {"fermi_level_below_the_valence_edge_eV": 0.133, "optical_mass_in_electron_masses": 0.296, "unscreened_plasma_energy_eV": 1.03, "states_at_the_fermi_level_per_eV_cm3": 2.7e+21}}, "band_at_the_fermi_surface": {"slope_over_the_undoped_band's": 0.91, "at_each_pair_of_k_points": [0.9, 0.91, 0.9, 0.9], "with_only_the_seven_nearest_put_down_to_the_array": 0.88, "with_the_array's_own_slowing": 0.84, "weight_kept_percent": 75, "on_the_dopant_percent": 6.0, "mostly_in_its_shell": "p", "on_the_replaced_atom_when_undoped_percent": 0.5}, "scattering_potential_for_holes_eV_ang3": 200.0}, "LAK, a meta-GGA made for gaps and bonding": {"k_mesh": "3×3×3, through Γ", "spin": "It was run without spin.", "outcome": "Each dopant gives 1 free hole to the host's valence band, or 2.3×10²⁰ cm⁻³.", "undoped_gap_eV": 1.137, "gap_change_eV": -0.084, "conduction_edge": {"shift_eV": 0.016, "weight_kept_percent": 99, "on_the_dopant_percent": 0.4}, "valence_edge": {"shift_eV": 0.099, "weight_kept_percent": 81, "on_the_dopant_percent": 6.1, "split_between": [{"shift_eV": -0.293, "weight_percent": 17}, {"shift_eV": 0.099, "weight_percent": 81}]}, "free_holes": {"with_the_dopant": {"fermi_level_below_the_valence_edge_eV": 0.094, "fermi_level_below_the_conduction_edge_eV": 1.147, "optical_mass_in_electron_masses": 0.394, "unscreened_plasma_energy_eV": 0.896}, "undoped_in_a_uniform_background": {"gap_change_eV": 0.005, "fermi_level_below_the_valence_edge_eV": 0.117, "optical_mass_in_electron_masses": 0.339, "unscreened_plasma_energy_eV": 0.966}, "undoped_with_rigid_bands": {"fermi_level_below_the_valence_edge_eV": 0.117, "optical_mass_in_electron_masses": 0.339, "unscreened_plasma_energy_eV": 0.966, "states_at_the_fermi_level_per_eV_cm3": 3e+21}}, "band_at_the_fermi_surface": {"slope_over_the_undoped_band's": 0.86, "at_each_pair_of_k_points": [0.85, 0.87, 0.86, 0.86], "with_only_the_seven_nearest_put_down_to_the_array": 0.82, "with_the_array's_own_slowing": 0.77, "weight_kept_percent": 66, "on_the_dopant_percent": 7.9, "mostly_in_its_shell": "p", "on_the_replaced_atom_when_undoped_percent": 0.5}, "scattering_potential_for_holes_eV_ang3": 210.0, "notes": ["The mass with the dopant is rough, and may change much with the cell, since the band keeps only 66% of its weight at the sampled k-points."]}, "no_result": {"HSE06": "It wasn't run in this cell."}, "agreement": "The methods agree on the number of free carriers. At the undoped lattice the gap narrows in r²SCAN, TASK and LAK. Against the rigid bands', the optical mass rises in r²SCAN, TASK and LAK."}, "run_times": ["PBEsol relaxation of a doped cell in VASP, 6 runs (64 atoms): 175 to 336 s each on 8 vCPUs (AMD EPYC, Intel Xeon).", "r²SCAN relaxation of a doped cell in VASP (64 atoms): 683 s on 16 vCPUs (AMD EPYC).", "r²SCAN relaxation of a doped cell in VASP, 3 runs (64 to 216 atoms): 1,057 to 4,227 s each on 32 vCPUs (AMD EPYC).", "r²SCAN bands of the doped cell in VASP (216 atoms): 2,247 s on 32 vCPUs (AMD EPYC).", "r²SCAN bands of the undoped cell in VASP (216 atoms): 1,856 s on 32 vCPUs (AMD EPYC).", "r²SCAN bands of the undoped cell with carriers in a uniform background in VASP (216 atoms): 2,187 s on 32 vCPUs (AMD EPYC).", "TASK bands of the doped cell in VASP (216 atoms): 2,461 s on 32 vCPUs (AMD EPYC).", "TASK bands of the undoped cell in VASP (216 atoms): 2,590 s on 32 vCPUs (Intel Xeon).", "TASK bands of the undoped cell with carriers in a uniform background in VASP (216 atoms): 3,248 s on 32 vCPUs (AMD EPYC).", "LAK bands of the doped cell in VASP (216 atoms): 3,273 s on 32 vCPUs (AMD EPYC).", "LAK bands of the undoped cell in VASP (216 atoms): 1,967 s on 32 vCPUs (AMD EPYC).", "LAK bands of the undoped cell with carriers in a uniform background in VASP (216 atoms): 4,100 s on 32 vCPUs (AMD EPYC).", "r²SCAN stress of the doped cell in VASP (216 atoms): 1,838 s on 32 vCPUs (AMD EPYC).", "r²SCAN stress of the undoped cell in VASP (216 atoms): 1,795 s on 32 vCPUs (AMD EPYC)."]}